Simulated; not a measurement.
{"formula": "Ar", "space_group": "P6_3/mmc", "property": "orbital make-up of the electronic states", "method": {"name": "r²SCAN+rVV10, with Löwdin's projections of the states", "program": "our DFT code", "known_error": "In our tests on 61 crystals, our DFT code and VASP agreed within 0.05 eV on a centre and 1 point on a share nine times in ten, but another choice of orbitals often changes a share by 10 to 60% of itself, and typically moves a centre by 0.1 eV, or by 0.3 for an early metal's d and 0.7 for a metal's p."}, "notes": ["Our DFT code projects the states on free atoms' orbitals, made orthogonal by Löwdin's method, and our own script averages over energy, so counts and shares are approximate.", "A shell's centre is the mean energy of the middle 80% of its filled states, over all its element's atoms, and its marks are the means around their 10% and 90% points. Its count includes its share of the bonds, so a formally empty shell has one too.", "Energies are from the valence-band top, and states are counted down to −17 eV. A shell may have gaps between its marks, so its centre is a mean and needn't be a level. Weight in a distant band can pull a mark far out, and the centre too.", "The shares of the highest filled and the lowest empty state are means over any states that are degenerate with them. Those within 0.3 eV can differ, since a flatter band nearby can outweigh that state.", "The remaining notes are on the crystal's structure and ground state.", "In a crystal of molecules, the gap in r²SCAN+rVV10 was typically 35 to 45% narrower than by G₀W₀ in our tests."], "caution": "Some of these results are doubtful; see the notes after them.", "values": {"filled_shells": {"Ar 3p": {"electrons_per_atom": 6.0, "centre_eV": -0.59, "lower_mark_eV": -1.2, "upper_mark_eV": -0.2}}, "shares_within_0.3_eV_of_the_valence_band_top_percent": {"Ar 3p": 100}, "shares_within_0.3_eV_of_the_conduction_band_bottom_percent": {"the rest": 100}, "shares_of_the_highest_filled_state_percent": {"Ar 3p": 100}, "shares_of_the_lowest_empty_state_percent": {"the rest": 100}}, "structure": {"cell": {"a": 3.666, "c": 5.987}, "sites": [["Ar", "2c", "1/3", "2/3", 0.25]], "relaxed_in": "r²SCAN+rVV10", "starting_structure": "a calculated one from the Materials Project"}, "ground_state": {"method": "r²SCAN+rVV10", "program": "our DFT code", "energy_above_hull_meV_per_atom": 0, "magnetic_order": "none"}, "notes_on_the_results": {"notes": ["The rest of the states lies in shells that aren't named, such as most elements' outer s, or in no orbital, as between the atoms. At the conduction-band bottom it is so large that the named shells are a poor description."]}, "run_times": {"this_property": ["Our DFT code, r²SCAN+rVV10 single point with density of states (2 atoms, 320 k-points, 3,240-point k-mesh for the density of states): 11 s on 4 vCPUs (Intel Xeon)."]}}